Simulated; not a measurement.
{"formula": "BiNiB3O7", "space_group": "Aem2", "property": "spontaneous polarisation and its reversal", "method": {"name": "r²SCAN+U (U = 2.4 eV on Ni), by the Berry phase along a path from a relaxed non-polar structure, at 0 K", "program": "The DFT code, with our own scripts for that structure, the path, the branch and the barrier", "known_error": "In our tests on 22 ferroelectric phases, the polarisation at 0 K was typically 28% from the one measured at finite temperature and usually too high, by half or more in all five with barriers under 5 meV per atom. At worst it was 6.6 times the measured one in SrBi₂Ta₂O₉ and 3.5 times in Sn₂P₂S₆, or 1.9 and 2.3 times other published values, which we took up only after seeing those misses. No measurement tests the barrier or the field."}, "notes": ["The polarisation is the change from the reference, a non-polar structure halfway to the reversed crystal, on the one branch that the Berry phase follows over 6 points of a path from there to the crystal, which are interpolated and not relaxed. It is the charge that this route carries, and one that moves other atoms, or turns whole molecules, can give another size or the opposite sign.", "The reference was relaxed with its symmetry held, and is given with its own axes, origin and order of sites.", "The shifts of the crystal's sites run from the reference to the crystal, and are measured from the mean of the O atoms.", "The reference is the top of the path. Another route could be easier.", "The ideal field comes from the path's steepest slope of the energy against the polarisation, with the whole crystal turning over at once. Real crystals switch at far lower fields, by moving the walls between domains, if they don't break down first.", "Of four far references that were found, DFT was given only the two that a learned potential, PET-OMat, chose after relaxing each itself. No value here is the potential's.", "References were sought only in the cell of the crystal's magnetic order. An antipolar order that needs a larger cell wasn't tried, and could lie far lower, even below the crystal.", "Where a cation has a lone pair, as Pb, Bi and Sn can, r²SCAN can greatly overstate the polar distortion, as it did in PbTiO₃ and Sn₂P₂S₆.", "The values leave out spin–orbit coupling.", "The remaining notes are on the crystal's structure and ground state.", "In our tests on oxides of divalent Mn or Ni, the gap in r²SCAN with a U was mostly too narrow, by up to 1.8 eV.", "With spin–orbit coupling a gap in r²SCAN+U is usually too narrow, so it needn't be nearer the real one than the gap without.", "r²SCAN+U can choose the wrong magnetic order, or give one to a crystal that really has none."], "caution": "Some of these results are doubtful; see the notes after them.", "structure": {"cell": {"a": 4.601, "b": 11.88, "c": 8.082}, "sites": [["Bi", "4c", 0.0448, 0.25, 0], ["Ni", "4a", 0, 0, 0.2003], ["B", "4b", 0.5, 0, 0.4455], ["B", "8d", 0.451, 0.1339, 0.6937], ["O", "4c", 0.3201, 0.25, 0.6858], ["O", "8d", 0.2417, 0.1389, 0.1899], ["O", "8d", 0.3114, 0.0729, 0.5497], ["O", "8d", 0.3224, 0.0767, 0.8427]], "relaxed_in": "r²SCAN+U (U = 2.4 eV on Ni)", "starting_structure": "a guess, made by putting other elements into another crystal's structure, and relaxing or resizing it with learned potentials"}, "values": {"spontaneous_polarisation_μC_per_cm2": 40.9, "switching_barrier_upper_bound_meV_per_atom": 20.2, "polar_well_depth_upper_bound_meV_per_atom": 20.2, "ideal_switching_field_upper_bound_MV_per_cm": 13.4, "its_components_along_the_axes_μC_per_cm2": {"c": 41.0}, "quanta_between_branches_μC_per_cm2": {"c": 58.6}, "shifts_along_the_polarisation_Å": {"Bi": 0.46, "Ni": 0.06, "B1": 0.02, "B2": 0.01, "O1": -0.06, "O2": -0.02, "O3": 0.04, "O4": 0.02}, "reference_band_gap_eV": 2.05, "reference_energy_above_the_crystal_meV_per_atom": 20.2, "reference_structure": {"space_group": "Cmme", "cell": {"a": 7.969, "b": 11.832, "c": 4.564}, "sites": [["Bi", "4e", 0.25, 0.25, 0], ["Ni", "4c", 0, 0, 0], ["B", "4b", 0.25, 0, 0.5], ["B", "8m", 0, 0.1359, 0.4573], ["O", "4g", 0, 0.25, 0.3194], ["O", "8m", 0, 0.1407, 0.765], ["O", "16o", 0.1477, 0.0759, 0.3159]]}}, "ground_state": {"method": "r²SCAN+U", "program": "dft", "energy_above_hull_meV_per_atom": 0, "magnetic_order": "antiferromagnetic"}, "notes_on_the_results": {"notes": ["Those differ slightly, which adds to the error of any difference between the runs, and can by itself fail a check.", "The path has a gap at every point that was calculated.", "The search went on to far references, which take a large shear, or a shift of over 1.2 Å for some atom or 0.56 Å as a root mean square. Their paths' values are printed only for comparison, since a real crystal may well not switch by so long a route.", "A far one, in space group Cmme, lies 653 meV per atom above the crystal. Its unrelaxed path's barrier is 725 meV per atom, and it carries 40.9 μC/cm².", "A far one, in space group Cmme, lies 898 meV per atom above the crystal. It gives no polarisation, since it came out with no gap, or one under 0.15 eV, which in a magnet may be a failing of the calculation.", "The remaining notes are on the crystal's structure and ground state.", "The ground state's band edges weren't searched for again with spin–orbit coupling, so its gap with that may be too wide."]}, "run_times": {"this_property": ["r²SCAN+U relaxation, 5 runs (48 atoms): from 19 s (3×3×3 k-mesh, spin-polarised, 2 steps) to 73 s (72 k-points, 9 steps) on 16 vCPUs (AMD EPYC), summing to 3.0 min.", "r²SCAN+U single point, 2 runs (48 atoms, spin-polarised): 24 s (75 k-points) and 26 s (96 k-points) on 16 vCPUs (AMD EPYC).", "r²SCAN+U single point with band energies, 5 runs (48 atoms, spin-polarised): from 32 s (75 k-points, bands at 16 k-points) to 56 s (75 k-points, bands at 55 k-points) on 16 vCPUs (AMD EPYC), summing to 3.5 min.", "r²SCAN+U single point with Berry-phase polarisation, 26 runs (48 atoms, spin-polarised): from 16 s to 42 s (both of those: 3×3×3 k-mesh) on 16 vCPUs (AMD EPYC), summing to 11 min.", "The learned potential PET-OMat, screening of polarisation-switching paths (48 atoms, 4 paths): 78 s on 4 vCPUs (AMD EPYC).", "r²SCAN+U relaxation (48 atoms, 3×3×3 k-mesh, spin-polarised, 26 steps): 8.2 min on 16 vCPUs (AMD EPYC).", "r²SCAN+U relaxation, unconverged (48 atoms, 3×3×3 k-mesh, spin-polarised, 30 steps): 11 min on 16 vCPUs (AMD EPYC).", "Together these used 10 vCPU-hours."]}}